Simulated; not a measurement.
{"formula": "La3AcCu2O8", "space_group": "P4mm", "property": "orbital make-up of the electronic states", "method": {"name": "r²SCAN+U (U = 3 eV on Cu), with Löwdin's projections of the states", "program": "our DFT code", "known_error": "In our tests on eleven compounds of Cr to Ni, VASP's U, which acts on other orbitals than our DFT code's, gave the d states 1 to 9 points more of the valence edge, in one made the lowest empty state another band's, and moved the d states' centre up by up to 0.4 eV and the anion's p down by up to 0.6 in the five where those were compared, while another choice of orbitals often changes a share by 10 to 60% of itself."}, "notes": ["Our DFT code projects the states on free atoms' orbitals, made orthogonal by Löwdin's method, and our own script averages over energy, so counts and shares are approximate.", "A shell's centre is the mean energy of the middle 80% of its filled states, over all its element's atoms, and its marks are the means around their 10% and 90% points. Its count includes its share of the bonds, so a formally empty shell has one too.", "What a shell has below the lowest energy that is counted, as in the 2s bands of N, O and F, is left out, so its count can be short.", "Energies are from the valence-band top, and states are counted down to −12 eV. A shell may have gaps between its marks, so its centre is a mean and needn't be a level. Weight in a distant band can pull a mark far out, and the centre too.", "The U lowers the filled states of the shell that it acts on and raises the empty ones, so these figures depend on its size.", "The shares of the highest filled and the lowest empty state are means over any states that are degenerate with them. Those within 0.3 eV can differ, since a flatter band nearby can outweigh that state.", "The rest of the states lies in shells that aren't named, such as most elements' outer s, or in no orbital, as between the atoms. Most metals' empty p shells aren't projected on, so their neighbours' counts and shares take in part of that weight.", "The d shells of La and Ac are wide enough to take in part of the neighbours' states, so their weight in the filled states can be too high.", "The f shell of La is empty in the free atom, so its count is mixed in from other states, and its weight in the filled states depends much on the projection.", "The f shell of Ac is empty in the free atom, so its count is mixed in from other states, and its weight in the filled states depends much on the projection.", "The values leave out spin–orbit coupling.", "The remaining notes are on the crystal's structure and ground state.", "In our tests on ten oxides and oxychlorides of divalent Cu, the gap in r²SCAN with a U missed measured ones by 0.4 eV on average, and was from 1.0 too narrow to 0.4 too wide.", "r²SCAN+U can choose the wrong magnetic order, or give one to a crystal that really has none."], "caution": "The crystal's structure or ground state is in some doubt; see the notes after the results.", "structure": {"cell": {"a": 4.023, "c": 12.743}, "sites": [["La", "1a", 0, 0, 0], ["La", "1a", 0, 0, 0.2921], ["La", "1b", 0.5, 0.5, 0.492], ["Cu", "1a", 0, 0, 0.6362], ["Cu", "1b", 0.5, 0.5, 0.1464], ["Ac", "1b", 0.5, 0.5, 0.7918], ["O", "2c", 0.5, 0, 0.1468], ["O", "2c", 0.5, 0, 0.3925], ["O", "2c", 0.5, 0, 0.6383], ["O", "2c", 0.5, 0, 0.9002]], "relaxed_in": "r²SCAN+U (U = 3 eV on Cu)", "starting_structure": "a guess, made by putting other elements into another crystal's structure, and relaxing or resizing it with learned potentials"}, "values": {"filled_shells": {"La 5d": {"electrons_per_atom": 1.2, "centre_eV": -1.99, "lower_mark_eV": -3.8, "upper_mark_eV": -0.9}, "La 4f": {"electrons_per_atom": 0.2, "centre_eV": -1.03, "lower_mark_eV": -2.5, "upper_mark_eV": -0.3}, "Cu 3d": {"electrons_per_atom": 9.3, "centre_eV": -3.91, "lower_mark_eV": -5.2, "upper_mark_eV": -2.0}, "Ac 6d": {"electrons_per_atom": 1.2, "centre_eV": -2.02, "lower_mark_eV": -4.5, "upper_mark_eV": -0.9}, "Ac 5f": {"electrons_per_atom": 0.5, "centre_eV": -1.41, "lower_mark_eV": -5.1, "upper_mark_eV": -0.3}, "O 2p": {"electrons_per_atom": 4.8, "centre_eV": -1.58, "lower_mark_eV": -4.1, "upper_mark_eV": -0.4}}, "shares_within_0.3_eV_of_the_valence_band_top_percent": {"O 2p": 88, "La 4f": 2, "Cu 3d": 2, "Ac 5f": 2, "La 5d": 1, "Ac 6d": 1, "the rest": 5}, "shares_within_0.3_eV_of_the_conduction_band_bottom_percent": {"Cu 3d": 66, "O 2p": 17, "La 5d": 1, "the rest": 16}, "shares_of_the_highest_filled_state_percent": {"O 2p": 91, "La 4f": 2, "Ac 5f": 2, "Ac 6d": 1, "La 5d": 1, "the rest": 4}, "shares_of_the_lowest_empty_state_percent": {"Cu 3d": 68, "O 2p": 12, "Ac 5f": 1, "Ac 6d": 1, "the rest": 18}}, "ground_state": {"method": "r²SCAN+U", "program": "our DFT code", "energy_above_hull_meV_per_atom": 12, "magnetic_order": "antiferromagnetic"}, "notes_on_the_results": {"notes": ["The remaining notes are on the crystal's structure and ground state.", "The electrons with a U may settle in several states, and this is the lowest that a search found in this cell."]}, "run_times": {"this_property": ["Our DFT code, r²SCAN+U single point with density of states (28 atoms, 75 k-points, 500-point k-mesh for the density of states, spin-polarised): 3.0 min on 16 vCPUs (AMD EPYC)."]}}